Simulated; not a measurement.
{"material": "amorphous SiO₂/largely crystalline HfO₂ with an oxide layer of 50% P and 50% W", "family": "dipole layers between amorphous silica and largely crystalline hafnia", "design": {"dopant": "W", "codopant": "P", "share": 50}, "added_cations_1e14_per_cm2": {"P": 3.63, "W": 3.63}, "method": "Learned potentials made this structure. NEP89 quenched the two films, and PET-MAD relaxed them, and then, with every mass set to 25 u, melted the middle of the stack at 5000 K, held it at 3200 K for 4.5 ps, cooled it to 1400 K in 9 ps and then to 100 K, and relaxed it. r²SCAN at 500 eV (PAW, Γ point, dipole correction) then relaxed it for up to 12 steps, towards 0.12 eV/Å. Atoms tagged 0 stayed where the potentials put them, and those tagged 2 moved as one body. The undoped stacks' and crystalline oxides' values were calculated beforehand in the DFT code, with the same PAW files. A threshold shift is the vacuum step of a blank, which is the same stack with a layer of HfO₂, less this stack's. In trials with P alone, no chain of bonds joined the silica to the hafnia in 3 of 16 cells. The shift of such a cell is that of two separate faces with the oxide between them, and not of a bonded gate stack.", "check_against_measurements": "This method missed its check: for six elements, differences between mean shifts were 0.32 V off, where 0.25 was allowed and predicting no change gives 0.44. That supports a large change's direction, and not its size. The other quantities are unchecked. No measured shift was compared for P. No measured shift was compared for W.", "limits": "There is no silicon channel, gate metal or fixed charge, and the layer was put at the interface by hand. The potentials have no explicit long-range electrostatics. PET-MAD's energies favour large dipoles more than r²SCAN's do, so it probably exaggerates differences between layers. The slab's free faces can set its gap. The melt's height is fixed by an assumed volume for each oxide, which the added thickness mostly repeats.", "note": "This is one small glass. Its step scatters from glass to glass by 0.6 to 1.2 V, depending on the layer, so only the mean of many is a prediction. A state's shares are as the DFT code divides it among the atoms, and another division would give other shares.", "zero_of_the_shifts": "The blank only adds HfO₂ to HfO₂, which should shift nothing, yet its vacuum step lies 0.26 ± 0.05 V from that of the stack with no layer, for an unknown cause. So the zero of these shifts is unsure by about that much, and those from the blank were mostly more negative than the measured ones.", "threshold_shift_of_all_cells_V": {"mean": -0.335, "standard_error": 0.097, "cells": 124, "mean_from_the_stack_with_no_layer": -0.058}, "r2SCAN": {"vacuum_step_hafnia_less_silica_eV": -1.161, "slab_gap_eV": 2.608, "highest_filled_state_shares": {"O": 0.94, "Si": 0.0, "Hf": 0.01, "P": 0.05, "W": 0.0}, "lowest_empty_state_shares": {"O": 0.38, "Si": 0.01, "Hf": 0.01, "P": 0.01, "W": 0.59}, "threshold_shift_V": 0.154, "largest_force_left_eV_per_angstrom": 0.084, "dopants": {"P": {"effective_coordination_number": 3.76, "oxygen_bond_angstrom": 1.534, "share_of_its_oxygens_on_Si": 0.2, "share_of_its_oxygens_on_Hf": 0.4}, "W": {"effective_coordination_number": 3.94, "oxygen_bond_angstrom": 1.802, "share_of_its_oxygens_on_Si": 0.18, "share_of_its_oxygens_on_Hf": 0.35}}, "Si_O_Si_bridges": 45, "oxygens_on_one_Si": 6, "O_O_bonds": 0}, "structure_from_the_learned_potentials": {"cell_angstrom": [10.5, 10.5, 31.0], "elements": "O Si O Si O O O O O O Si O Si O O O O Si O Si O O O Si O O Si O O O O Si Si Si O O Si O Si O O O O O O O Si Si Si O Si O Si Si O Si O O O O Si O Si Si O O O O O O Si O O Hf O O Hf Hf Hf Hf O Hf O O Hf O Hf Hf Hf Hf O Hf O O O Hf O O Hf Hf O O O O O O O O O O O Hf Hf O O O O O Hf O Hf Hf O Hf Hf O O O Hf O O O O O O O Hf O O O O O O O O P P O O W O O P O O O P O O O O O O W O O W O O W O O O O", "tags": "011100111010010010100100011001100000111000110001110100000111101111111011211212222112122221111221122112222122121211212221211211122221121111121211111111111111111111111111111111", "positions_angstrom": [[3.092, 1.121, 7.802], [8.592, 7.425, 13.283], [5.307, 5.579, 10.042], [6.574, 8.574, 11.285], [2.183, 6.984, 6.01], [3.866, 6.94, 8.051], [1.805, 2.249, 9.735], [10.079, 8.627, 9.565], [1.695, 0.123, 13.363], [9.058, 6.115, 8.72], [0.633, 9.462, 10.487], [5.565, 9.463, 7.643], [1.804, 0.98, 8.767], [10.41, 6.513, 10.937], [3.583, 2.873, 5.988], [0.832, 9.074, 6.649], [0.952, 2.202, 12.292], [8.568, 6.41, 7.209], [1.83, 10.146, 9.658], [7.041, 9.083, 8.205], [3.903, 4.361, 8.284], [9.327, 6.019, 16.803], [1.005, 6.893, 8.322], [4.42, 4.039, 6.77], [9.868, 6.897, 6.32], [7.925, 8.325, 12.133], [6.243, 1.143, 11.718], [9.535, 0.22, 5.641], [8.294, 2.97, 8.27], [9.812, 2.597, 10.301], [5.555, 7.399, 11.788], [8.001, 0.454, 6.174], [0.483, 0.132, 6.376], [3.167, 1.306, 6.196], [6.786, 10.088, 5.436], [8.024, 4.979, 6.586], [2.456, 5.389, 11.632], [10.152, 7.836, 13.335], [7.9, 4.582, 12.299], [7.524, 7.674, 7.451], [7.779, 2.079, 5.995], [0.487, 0.898, 7.822], [6.99, 8.589, 9.725], [8.062, 4.343, 10.704], [7.997, 10.326, 7.703], [5.934, 3.531, 6.977], [3.774, 6.914, 6.406], [8.276, 2.931, 9.911], [0.809, 2.864, 10.834], [1.434, 8.495, 11.497], [7.532, 3.424, 6.919], [3.918, 5.131, 12.251], [3.947, 5.738, 9.158], [5.308, 9.598, 6.046], [4.627, 8.132, 5.695], [0.841, 7.464, 6.798], [4.285, 0.281, 5.629], [7.123, 1.901, 10.538], [6.036, 10.072, 11.458], [10.313, 10.496, 11.43], [0.352, 0.78, 12.753], [4.343, 5.45, 5.942], [10.262, 6.989, 9.399], [5.286, 5.781, 11.661], [6.338, 4.888, 12.499], [1.73, 6.259, 12.781], [1.386, 4.3, 11.16], [2.781, 6.102, 10.206], [8.503, 3.271, 13.07], [1.712, 0.873, 5.564], [0.656, 7.282, 12.202], [4.707, 1.636, 12.013], [3.777, 3.103, 23.558], [6.74, 8.409, 20.138], [2.936, 3.54, 19.727], [8.977, 8.349, 25.512], [1.673, 8.518, 19.819], [10.274, 3.098, 25.14], [2.363, 8.351, 24.04], [5.026, 3.099, 25.142], [6.498, 10.099, 23.75], [6.666, 1.389, 20.315], [8.24, 10.136, 19.895], [9.026, 6.598, 23.555], [9.527, 9.912, 21.487], [8.977, 1.351, 25.512], [10.274, 6.598, 25.14], [10.275, 10.098, 25.141], [7.611, 1.349, 24.037], [1.313, 4.795, 20.405], [2.676, 8.423, 21.836], [4.098, 3.117, 21.438], [8.048, 3.06, 19.966], [9.026, 10.098, 23.555], [3.728, 8.352, 25.516], [6.766, 4.632, 20.108], [2.684, 8.368, 17.987], [3.728, 4.855, 25.516], [2.362, 4.852, 24.041], [3.888, 6.646, 21.457], [7.658, 6.541, 20.03], [0.918, 4.849, 25.563], [3.728, 1.352, 25.515], [8.978, 4.85, 25.513], [1.249, 6.601, 23.752], [2.412, 6.552, 20.039], [9.028, 3.099, 23.554], [6.171, 8.348, 25.56], [2.867, 10.195, 19.936], [6.499, 3.098, 23.752], [1.904, 1.965, 18.22], [5.025, 10.098, 25.142], [1.388, 1.268, 20.117], [7.957, 8.391, 21.856], [6.17, 1.348, 25.563], [6.166, 6.993, 16.764], [1.248, 3.099, 23.753], [1.249, 10.101, 23.752], [7.612, 4.849, 24.037], [7.896, 1.344, 21.925], [2.361, 1.35, 24.041], [9.188, 6.486, 21.415], [10.486, 8.054, 21.267], [7.611, 8.349, 24.037], [4.156, 10.077, 21.443], [2.697, 4.804, 21.96], [5.171, 1.356, 21.794], [3.777, 10.1, 23.557], [5.025, 6.598, 25.141], [6.498, 6.598, 23.75], [3.777, 6.602, 23.556], [7.871, 4.773, 21.911], [3.436, 8.059, 15.533], [0.92, 8.349, 25.564], [9.859, 1.05, 18.136], [2.646, 1.541, 21.76], [9.358, 2.999, 21.511], [5.161, 5.056, 21.318], [10.416, 4.875, 21.88], [0.92, 1.348, 25.564], [5.916, 5.06, 18.266], [6.17, 4.848, 25.562], [5.213, 8.208, 21.542], [5.906, 9.593, 15.824], [3.586, 3.605, 17.159], [2.912, 7.485, 16.76], [2.538, 3.353, 18.125], [8.635, 5.848, 12.949], [3.601, 1.864, 14.676], [0.208, 6.216, 17.773], [7.968, 2.147, 15.322], [7.132, 1.228, 13.095], [5.306, 6.378, 17.896], [10.428, 1.211, 21.734], [5.513, 2.977, 19.97], [8.557, 9.842, 16.274], [8.258, 1.948, 13.916], [10.176, 5.77, 19.562], [1.613, 6.598, 16.542], [3.881, 6.264, 17.314], [0.376, 3.037, 20.17], [9.552, 1.06, 13.691], [0.176, 7.909, 18.327], [8.433, 0.119, 17.979], [5.652, 10.144, 20.001], [5.212, 7.279, 19.142], [3.51, 0.823, 13.345], [7.084, 1.219, 18.124], [0.376, 10.07, 19.929], [7.141, 8.533, 16.202], [4.407, 9.952, 13.747], [7.833, 7.732, 14.671], [7.435, 8.741, 18.1], [1.372, 4.508, 18.18]]}, "structure_after_r2SCAN": {"cell_angstrom": [10.5, 10.5, 31.0], "elements": "O Si O Si O O O O O O Si O Si O O O O Si O Si O O O Si O O Si O O O O Si Si Si O O Si O Si O O O O O O O Si Si Si O Si O Si Si O Si O O O O Si O Si Si O O O O O O Si O O Hf O O Hf Hf Hf Hf O Hf O O Hf O Hf Hf Hf Hf O Hf O O O Hf O O Hf Hf O O O O O O O O O O O Hf Hf O O O O O Hf O Hf Hf O Hf Hf O O O Hf O O O O O O O Hf O O O O O O O O P P O O W O O P O O O P O O O O O O W O O W O O W O O O O", "tags": "011100111010010010100100011001100000111000110001110100000111101111111011211212222112122221111221122112222122121211212221211211122221121111121211111111111111111111111111111111", "positions_angstrom": [[3.092, 1.121, 7.802], [8.65, 7.404, 13.328], [5.319, 5.574, 10.022], [6.615, 8.559, 11.299], [2.183, 6.984, 6.01], [3.866, 6.94, 8.051], [1.82, 2.261, 9.718], [10.09, 8.629, 9.582], [1.759, 0.106, 13.437], [9.058, 6.115, 8.72], [0.658, 9.449, 10.505], [5.565, 9.463, 7.643], [1.804, 0.98, 8.767], [10.432, 6.502, 10.932], [3.583, 2.873, 5.988], [0.832, 9.074, 6.649], [1.034, 2.151, 12.279], [8.568, 6.41, 7.209], [1.836, 10.154, 9.666], [7.041, 9.083, 8.205], [3.903, 4.361, 8.284], [9.473, 5.977, 17.096], [1.005, 6.893, 8.322], [4.42, 4.039, 6.77], [9.868, 6.897, 6.32], [7.939, 8.275, 12.179], [6.308, 1.129, 11.77], [9.535, 0.22, 5.641], [8.294, 2.97, 8.27], [9.838, 2.561, 10.311], [5.57, 7.39, 11.762], [8.001, 0.454, 6.174], [0.483, 0.132, 6.376], [3.167, 1.306, 6.196], [6.786, 10.088, 5.436], [8.024, 4.979, 6.586], [2.487, 5.361, 11.637], [10.206, 7.834, 13.325], [7.957, 4.578, 12.296], [7.524, 7.674, 7.451], [7.779, 2.079, 5.995], [0.487, 0.898, 7.822], [7.021, 8.604, 9.733], [8.129, 4.349, 10.697], [7.997, 10.326, 7.703], [5.934, 3.531, 6.977], [3.774, 6.914, 6.406], [8.306, 2.923, 9.92], [0.836, 2.842, 10.843], [1.487, 8.463, 11.472], [7.532, 3.424, 6.919], [3.958, 5.1, 12.232], [3.947, 5.738, 9.158], [5.308, 9.598, 6.046], [4.627, 8.132, 5.695], [0.841, 7.464, 6.798], [4.285, 0.281, 5.629], [7.152, 1.911, 10.574], [6.104, 10.062, 11.498], [10.362, 10.457, 11.494], [0.425, 0.755, 12.799], [4.343, 5.45, 5.942], [10.263, 6.991, 9.4], [5.32, 5.771, 11.642], [6.39, 4.888, 12.462], [1.765, 6.243, 12.776], [1.401, 4.28, 11.188], [2.784, 6.082, 10.209], [8.56, 3.255, 13.04], [1.712, 0.873, 5.564], [0.695, 7.264, 12.19], [4.776, 1.612, 12.11], [4.009, 3.051, 23.826], [6.941, 8.362, 20.33], [3.132, 3.496, 19.984], [9.209, 8.297, 25.78], [1.856, 8.479, 20.097], [10.506, 3.046, 25.409], [2.595, 8.299, 24.308], [5.258, 3.047, 25.41], [6.73, 10.047, 24.018], [6.866, 1.343, 20.56], [8.435, 10.077, 20.092], [9.258, 6.546, 23.823], [9.7, 9.886, 21.727], [9.209, 1.299, 25.78], [10.506, 6.546, 25.408], [10.507, 10.046, 25.409], [7.843, 1.296, 24.305], [1.508, 4.75, 20.682], [2.889, 8.377, 22.116], [4.305, 3.07, 21.697], [8.246, 3.014, 20.224], [9.258, 10.045, 23.823], [3.96, 8.299, 25.784], [6.956, 4.592, 20.345], [2.842, 8.302, 18.265], [3.96, 4.803, 25.784], [2.594, 4.8, 24.309], [4.076, 6.593, 21.743], [7.847, 6.494, 20.28], [1.15, 4.797, 25.831], [3.96, 1.3, 25.783], [9.21, 4.798, 25.781], [1.481, 6.548, 24.02], [2.595, 6.513, 20.329], [9.26, 3.047, 23.822], [6.403, 8.296, 25.828], [3.066, 10.144, 20.221], [6.731, 3.046, 24.02], [2.051, 1.926, 18.5], [5.257, 10.046, 25.41], [1.592, 1.221, 20.405], [8.153, 8.354, 22.101], [6.402, 1.296, 25.831], [6.362, 6.909, 16.905], [1.481, 3.047, 24.021], [1.481, 10.049, 24.02], [7.844, 4.796, 24.305], [8.119, 1.26, 22.169], [2.593, 1.298, 24.309], [9.378, 6.449, 21.677], [10.676, 8.017, 21.52], [7.843, 8.297, 24.305], [4.376, 10.02, 21.704], [2.908, 4.741, 22.229], [5.388, 1.312, 22.049], [4.009, 10.048, 23.825], [5.257, 6.546, 25.409], [6.73, 6.546, 24.018], [4.01, 6.55, 23.824], [8.073, 4.72, 22.16], [3.56, 8.043, 15.798], [1.152, 8.297, 25.832], [10.01, 0.969, 18.309], [2.864, 1.502, 22.033], [9.553, 2.964, 21.774], [5.362, 5.031, 21.549], [10.62, 4.842, 22.158], [1.152, 1.296, 25.833], [6.089, 5.039, 18.507], [6.402, 4.796, 25.831], [5.412, 8.129, 21.734], [6.058, 9.481, 15.943], [3.729, 3.543, 17.406], [3.065, 7.44, 17.022], [2.698, 3.306, 18.393], [8.69, 5.828, 12.98], [3.732, 1.734, 14.799], [0.366, 6.172, 18.054], [8.04, 2.205, 15.331], [7.22, 1.204, 13.132], [5.507, 6.354, 18.073], [10.64, 1.163, 21.998], [5.711, 2.936, 20.231], [8.688, 9.814, 16.434], [8.333, 1.963, 13.934], [10.353, 5.719, 19.848], [1.761, 6.561, 16.816], [4.061, 6.23, 17.538], [0.573, 2.991, 20.456], [9.634, 1.08, 13.732], [0.321, 7.858, 18.615], [8.576, 0.058, 18.174], [5.86, 10.102, 20.267], [5.445, 7.314, 19.267], [3.596, 0.759, 13.426], [7.245, 1.177, 18.349], [0.565, 10.039, 20.177], [7.325, 8.47, 16.343], [4.476, 9.864, 13.78], [7.984, 7.7, 14.771], [7.604, 8.686, 18.265], [1.544, 4.47, 18.459]]}, "run_times": ["melt and quench of 2 cells with the learned potential PET-MAD, 64 runs (174 atoms): 2,220 to 6,675 s each on 4 vCPUs (AMD EPYC, Intel Xeon).", "r²SCAN relaxation, 128 runs (174 atoms): 137 to 687 s each on 16 vCPUs (AMD EPYC, Intel Xeon).", "HSE06 single point, 4 runs (174 atoms): 412 to 804 s each on 16 vCPUs (AMD EPYC, Intel Xeon)."]}